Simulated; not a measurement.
{"formula": "K5CdF8", "space_group": "I-4", "property": "magnetic ground state among collinear orders", "method": {"name": "r²SCAN", "program": "dft", "known_error": "On oxides and halides that come out as metals without a U in our tests, it told rightly whether a magnet has a net moment or is an antiferromagnet in 25 of 44, and gave moments to 32 of 38 that have no magnetic order. Its competing phases and elements may have used any of our builds. Put on one zero, their energies agreed within 0.13 meV per atom in nine of ten, but about one magnetic run in fifty ended in another state."}, "notes": ["The moments are spins alone, and a site's is that within a sphere whose radius is about 0.4 of its atom's shortest bond.", "A label such as F1 counts that element's sites, in the structure's order.", "r²SCAN can give a metal moments that are too large, or that the real one lacks, and can choose the wrong order."], "caution": "Some of these results are doubtful; see the notes after them.", "structure": {"cell": {"a": 7.589, "c": 7.732}, "sites": [["K", "2a", 0, 0, 0], ["K", "8g", 0.1173, 0.2413, 0.6339], ["Cd", "2c", 0, 0.5, 0.25], ["F", "8g", 0.0618, 0.3468, 0.9731], ["F", "8g", 0.0771, 0.2108, 0.2961]], "relaxed_in": "r²SCAN", "starting_structure": "a calculated one from the Alexandria database"}, "values": {"magnetic_order": "ferromagnetic", "kind_of_order_is_decided_in_this_method": false, "net_moment_μB_per_formula_unit": 1.0, "magnetisation_T": 0.052, "site_moments_μB": {"F1": 0.22, "F2": 0.04}, "spin_polarisation_at_fermi_level_percent": -99, "whole_band_gap_of_the_insulating_spin_eV": 6.1, "list_of_orders": [{"order": "parallel spins", "energy_meV_per_magnetic_atom": 0}, {"order": "spins opposed in all of the F1–F1 pairs at 3.80 Å and all at 3.88 Å", "energy_meV_per_magnetic_atom": 0.3}, {"order": "spins opposed in none of the F1–F1 pairs at 3.80 Å and all at 3.88 Å", "energy_meV_per_magnetic_atom": 0.7}, {"order": "spins opposed in all of the F1–F1 pairs at 3.80 Å and none at 3.88 Å", "energy_meV_per_magnetic_atom": 0.8}]}, "ground_state": {"method": "r²SCAN", "program": "dft", "energy_above_hull_meV_per_atom": 43}, "notes_on_the_results": {"notes": ["By their coarse meshes of k-points, the list's energies can be several meV off.", "The polarisation is averaged over about 0.1 eV, and is negative since it favours the minority spin.", "The magnetic order is undecided, since the lowest states are too close to rank with confidence. One of them has opposed spins and no net moment, and the values are for another.", "This is the lowest state found from nine collinear starts. The list's distances and energies, per magnetic atom, are from rougher runs with fewer k-points, on the structure relaxed from parallel spins. With the full k-points, and relaxed only where that promised a gain, the best other state lies 0.3 meV per magnetic atom higher. The list leaves out further states, from +2.0 up. The atoms that count as magnetic here are half of the F.", "The ground state's Fermi level lies less than 0.1 eV below a gap of about 5.9 eV, with 1 hole between them for every 14 atoms. It is a half-metal, with its gap in the majority spin. The crystal's carriers and moments are those of holes in its anions' p bands. A functional without exact exchange spreads such holes too far, and so can a hybrid on the same symmetric structure. A real crystal would probably trap them, on single anions or in bonds between two, and not be a magnetic metal."]}}